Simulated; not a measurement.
{"formula": "CsF", "space_group": "Fm-3m", "property": "the gap, split-off energies, and Rashba and valley splittings of an insulator", "method": {"name": "a study of the band edges with spin–orbit coupling, starting from the crystal as relaxed in r²SCAN", "program": "dft", "settings": {"functional": "r2SCAN"}, "run_in": "r²SCAN with spin–orbit coupling", "as_run": ["The DFT code calculated the crystal again in r²SCAN with spin–orbit coupling, self-consistently and with no atom moved."], "in_general": "The DFT code finds the band edges self-consistently with spin–orbit coupling, on the ground state's structure. A Rashba or other linear coefficient is half the slope at which the spins' branches part, from where time reversal joins them. In r²SCAN, split-off energies lie typically 5% under the measurements in Carrier and Wei (arXiv:cond-mat/0403409). One giant Rashba splitting matches Sakano's photoemission (arXiv:1205.3005). The gaps are too narrow. The DFT code gives the levels and spins. Our own scripts take their differences and slopes, and take the crystal field out of a split-off energy by Hopfield's model."}, "notes": ["The DFT code calculated the crystal again in r²SCAN with spin–orbit coupling, self-consistently and with no atom moved.", "The crystal has an inversion, which with time reversal keeps every level twofold, so no band's spins are split."], "values": {"band_gap_with_spin–orbit_coupling_in_r²SCAN_in_eV": 6.12, "split-off_energy_of_the_valence_edge_in_r²SCAN_in_eV": 0.188, "spin_splitting_at_the_valence_edge_in_r²SCAN_in_meV": 0, "linear_coefficient_of_the_valence_edge's_spin_splitting_in_r²SCAN_in_eV_Å": 0, "share_of_Rashba's_pattern_in_the_valence_edge's_spins_in_r²SCAN_in_%": 0, "share_of_the_valence_edge's_spins_on_one_axis_in_r²SCAN_in_%": null, "overall_share_of_the_valence_edge's_spins_on_one_axis_in_r²SCAN_in_%": null, "split-off_energy_of_the_conduction_edge_in_r²SCAN_in_eV": null, "spin_splitting_at_the_conduction_edge_in_r²SCAN_in_meV": 0, "linear_coefficient_of_the_conduction_edge's_spin_splitting_in_r²SCAN_in_eV_Å": 0, "share_of_Rashba's_pattern_in_the_conduction_edge's_spins_in_r²SCAN_in_%": 0, "share_of_the_conduction_edge's_spins_on_one_axis_in_r²SCAN_in_%": null, "overall_share_of_the_conduction_edge's_spins_on_one_axis_in_r²SCAN_in_%": null, "valley_splitting_of_the_valence_edge_in_r²SCAN_in_meV": 0}, "structure": {"cell": {"a": 6.012}, "sites": [["Cs", "4a", 0, 0, 0], ["F", "4b", 0.5, 0.5, 0.5]], "relaxed_in": "r²SCAN", "starting_structure": "a measured one from the Crystallography Open Database"}, "notes_on_the_results": {"notes": ["Band gap with the coupling: 6.12 eV, indirect, from X to Γ, against 6.14 eV without it. At the valence edge's k-point the direct gap is only 84 meV wider.", "Without the coupling, the valence edge at X has three levels within 191 meV. With it, the second pair of levels there lies 135 meV lower than the first, and the third 298 meV lower. That fits one threefold level which the crystal field has split, with a split-off energy of 188 meV, though the levels' orbitals weren't examined.", "Without the coupling, the conduction edge isn't a threefold level that lies clear of the other bands, so it gets no split-off energy."]}, "run_times": {"this_calculation": ["r²SCAN+SOC single point with band energies (2 atoms, 6×6×6 k-mesh, with a search for the band edges over many further k-points): 7 s on 4 vCPUs (Intel Xeon)."]}}